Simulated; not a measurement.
{"formula": "CuAuCl4", "space_group": "C2/c", "property": "spin–orbit splittings at the band edges", "method": {"name": "r²SCAN with spin–orbit coupling", "program": "dft", "known_error": "In our tests on 11 semiconductors with no atom heavier than tellurium, r²SCAN's split-off energies were typically 5% under the measured ones (in Carrier and Wei, arXiv:cond-mat/0403409), while its gaps are usually too narrow, and its spin splittings have had only one test against measurement (Sakano et al., arXiv:1205.3005)."}, "notes": ["The bands, and so the gap, were made self-consistent with spin–orbit coupling, with no atom moved.", "The crystal has an inversion, which with time reversal keeps every level twofold, so no band's spins are split.", "Coordinates of k are in the reciprocal axes of the conventional cell.", "The remaining notes are on the crystal's structure and ground state.", "r²SCAN binds monovalent Cu in halides too weakly against divalent Cu and the metal, by 0.3 to 0.5 eV for each Cu atom in our tests against measurement. So it makes the real CuCl, CuBr and CuI unstable, and halides with less Cu too stable.", "r²SCAN+rVV10 puts Cu's and Ag's filled d levels too high, so such a compound's gap is typically 1 to 2 eV too narrow, and can close."], "caution": "The crystal's structure or ground state is in some doubt; see the notes after the results.", "values": {"r²SCAN_gap_without_the_coupling_eV": 0.65, "r²SCAN_gap_with_the_coupling_eV": 0.68, "valence_top_at": "near k = (1, 0.11, 0)", "conduction_bottom_at": "near k = (0.83, 0, −0.42)", "valence_spin_splitting_meV": 0, "valence_spin_splitting_coefficient_α_eV_Å": 0, "conduction_spin_splitting_meV": 0, "conduction_spin_splitting_coefficient_α_eV_Å": 0}, "structure": {"cell": {"a": 9.544, "b": 6.706, "c": 9.416, "beta": 91.4}, "sites": [["Cu", "4e", 0, 0.0378, 0.25], ["Au", "4c", 0.25, 0.25, 0], ["Cl", "8f", 0.0156, 0.2518, 0.0653], ["Cl", "8f", 0.1832, 0.1764, 0.7651]], "relaxed_in": "r²SCAN+rVV10", "starting_structure": "a calculated one from the Alexandria database"}, "ground_state": {"method": "r²SCAN+rVV10", "program": "dft", "energy_above_hull_meV_per_atom": 37, "magnetic_order": "none"}, "notes_on_the_results": {"notes": ["Without the coupling, neither edge is a threefold level that lies clear of the other bands, so no split-off energy is given.", "The remaining notes are on the crystal's structure and ground state.", "The crystal's relaxation moved far from the starting structure.", "Started from a learned potential's guess instead, DFT relaxes the crystal into another form, with space group C2/c and 22.97 Å³ per atom, which is 20 meV per atom lower.", "Another structure of this formula, one from Alexandria in space group C2/c too but with its atoms arranged differently, lies 20 meV per atom below the crystal."]}, "run_times": {"this_property": ["r²SCAN single point, 2 runs (12 atoms): 8 s (32 k-points) and 25 s (128 k-points) on 4 vCPUs (Intel Xeon).", "r²SCAN single point with band energies (12 atoms, 96 k-points, bands at 133 k-points): 8 s on 16 vCPUs (AMD EPYC).", "r²SCAN single point with band energies (12 atoms, 96 k-points, bands at 18 k-points): 25 s on 4 vCPUs (Intel Xeon).", "r²SCAN+SOC single point with band energies (12 atoms, 48 k-points, with a search for the band edges over many further k-points): 18 s on 16 vCPUs (Intel Xeon).", "Together these used 11 vCPU-minutes."]}}